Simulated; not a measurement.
{"formula": "Ti8FeCu3", "space_group": "P4/mmm", "property": "magnetic ground state among collinear orders", "method": {"name": "r²SCAN", "program": "dft", "known_error": "On metals of V to Ni other than oxides and halides in our tests, it told rightly whether a magnet has a net moment or is an antiferromagnet in 82 of 96, made strong magnets' net moments 14% too large on average, and gave moments to 13 of 22 that have no magnetic order. Its competing phases and elements may have used any of our builds. Put on one zero, their energies agreed within 0.13 meV per atom in nine of ten, but about one magnetic run in fifty ended in another state."}, "notes": ["r²SCAN puts the magnetic metals Cr, Fe and Co too low in energy beside many of their compounds, so one that has been made can seem unstable, most of all where that element is among its competing phases."], "structure": {"cell": {"a": 2.937, "c": 20.765}, "sites": [["Ti", "2g", 0, 0, 0.1618], ["Ti", "2g", 0, 0, 0.3271], ["Ti", "2h", 0.5, 0.5, 0.0709], ["Ti", "2h", 0.5, 0.5, 0.4177], ["Fe", "1a", 0, 0, 0], ["Cu", "1b", 0, 0, 0.5], ["Cu", "2h", 0.5, 0.5, 0.2446]], "relaxed_in": "r²SCAN", "starting_structure": "a calculated one, made by putting other elements into a structure from the Materials Project or the Crystallography Open Database and relaxing it with the learned potential PET-OMat"}, "values": {"magnetic_order": "none", "kind_of_order_is_decided_in_this_method": true, "net_moment_μB_per_formula_unit": 0.0}, "ground_state": {"method": "r²SCAN", "program": "dft", "energy_above_hull_meV_per_atom": 18}, "notes_on_the_results": {"notes": ["No lower state came from starting with parallel or opposed spins."]}}